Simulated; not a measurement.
{"formula": "RbNaPaS3", "space_group": "P2_1/m", "property": "relaxed structure and formation energy", "method": {"name": "r²SCAN+rVV10", "program": "dft", "known_error": "On compounds of Pa to Cm in our tests, with or without rVV10, it missed over 50 measured formation enthalpies by 0.07 to 0.08 eV per atom and 147 volumes by 2.2% on average. Its competing phases and elements may have used any of our builds. Put on one zero, their energies agreed within 0.13 meV per atom in nine of ten, but about one magnetic run in fifty ended in another state."}, "notes": ["A learned potential took the relaxation's first steps, and DFT finished it. No distortion of lower symmetry was looked for, except any that an order of spins or orbitals brings, so the crystal may be unstable against one.", "The values with spin–orbit coupling rest on a further run, with no atom moved and the spins started along c. All the others leave it out. With Pa to Cm we haven't tested the coupling's effect on the formation energy against measurement, and it can differ much between functionals and between programs.", "The hull is built from a list of measured and predicted phases of these elements, in the same method. Most of those were relaxed by a learned potential and then loosely by DFT, which in a few left the potential's cell as it was.", "In our tests the cohesive energies of Th to Cm missed by up to 1 eV per atom.", "A label such as S1 counts that element's sites, in the structure's order.", "The formation energy is relative to bcc Rb, bcc Na, tetragonal Pa and orthorhombic S₈.", "Our list of phases has no other structure of this formula, so none was compared.", "Few compounds of Pa have been made, so a missing competing phase is likelier than usual.", "A partly filled 5f shell has several states in r²SCAN, and a calculation can end in one that is up to 0.1 eV per atom above the lowest, with another gap and another ranking of the magnetic orders.", "The moments on protactinium are the spins alone, without the orbital moment, which opposes the spin and is usually as large or larger. The real moments on protactinium, and their order, may be quite different, or they may vanish.", "Protactinium has no stable isotope, so this crystal is radioactive.", "With spin–orbit coupling a gap in r²SCAN+rVV10 is usually too narrow, so it needn't be nearer the real one than the gap without.", "r²SCAN+rVV10 can choose the wrong magnetic order, or give one to a crystal that really has none."], "caution": "Some of these results are doubtful; see the notes after them.", "values": {"formation_energy_eV_per_atom": -1.696, "energy_above_hull_meV_per_atom": 59, "cohesive_energy_eV_per_atom": 4.7, "band_gap_eV": 0.56, "gap_is_direct": true, "least_direct_gap_eV": 0.56, "density_g_per_cm3": 4.5, "volume_Å3_per_atom": 26.82, "magnetic_order": "ferromagnetic", "kind_of_order_is_decided_in_this_method": false, "net_moment_μB_per_formula_unit": 1.0, "formation_energy_with_spin_orbit_eV_per_atom": -1.694, "band_gap_with_spin_orbit_eV": 0.42, "dimensions_of_bonding": 3, "is_polar": false, "nearest_neighbours_Å": {"Pa–S": 2.6, "Na–S": 2.8, "Rb–S": 3.18}, "neighbours": {"Rb": "6 S at 3.18 to 3.37 Å [RbS₆ octahedron, angles 75 to 106°]", "Na": "6 S at 2.80 to 3.31 Å [NaS₆ octahedron, uneven bonds, angles 83 to 102°]", "Pa": "6 S at 2.60 to 2.86 Å [PaS₆ octahedron, uneven bonds, angles 80 to 99°]", "S1": "1 Pa at 2.60 Å, 3 Na (2 at 2.80 and 1 at 3.31 Å) and 2 Rb at 3.18 Å", "S2": "2 Pa at 2.74 Å, 3 Na (1 at 2.97 and 2 at 3.15 Å) and 1 Rb at 3.20 Å", "S3": "3 Pa (2 at 2.83 and 1 at 2.86 Å) and 3 Rb (1 at 3.30 and 2 at 3.37 Å)"}, "shortest_distances_of_other_pairs_Å": {"Na–Pa": 3.91}, "lowest_mixture_of_other_formulas": [{"formula": "Na2PaS3", "space_group": "C2/m", "share_of_atoms": 0.5, "formation_energy_eV_per_atom": -1.742, "structure_is_by_analogy": true}, {"formula": "Rb2PaS3", "space_group": "C2/m", "share_of_atoms": 0.5, "formation_energy_eV_per_atom": -1.767, "structure_is_from": "Alexandria"}], "energy_above_that_mixture_meV_per_atom": 59}, "structure": {"cell": {"a": 7.892, "b": 4.156, "c": 9.823, "beta": 92.99}, "sites": [["Rb", "2e", 0.0746, 0.25, 0.1667], ["Na", "2e", 0.757, 0.25, 0.5021], ["Pa", "2e", 0.4185, 0.25, 0.8121], ["S", "2e", 0.1356, 0.25, 0.6639], ["S", "2e", 0.4403, 0.25, 0.3247], ["S", "2e", 0.6899, 0.25, 0.017]], "relaxed_in": "r²SCAN+rVV10", "before_relaxation": {"source": "a calculated one from the Alexandria database", "space_group": "P2_1/m", "cell": {"a": 8.186, "b": 4.162, "c": 10.805, "beta": 103.22}, "sites": [["Rb", "2e", 0.1129, 0.25, 0.1707], ["Na", "2e", 0.8216, 0.25, 0.4596], ["Pa", "2e", 0.3866, 0.25, 0.8358], ["S", "2e", 0.0845, 0.25, 0.6815], ["S", "2e", 0.5112, 0.25, 0.2892], ["S", "2e", 0.6956, 0.25, 0.0147]]}}, "notes_on_the_results": {"notes": ["The crystal's relaxation moved far from the starting structure.", "Through its 6 S, Na shares edges with 6 Na and 3 Pa, and corners with 3 Pa. Through its 6 S, Pa shares edges with 3 Na and 4 Pa, and corners with 3 Na. That count leaves out Rb.", "The magnetic order is undecided, since the lowest states are too close to rank with confidence.", "The gap depends on the order: in r²SCAN+rVV10 and on the same k-points, another state, with opposed spins and no net moment, has a gap that is 0.07 eV wider.", "The magnetic order is in doubt, since the runs that ranked the orders may have filled the orbitals differently.", "The band gap is direct, at a point near k = (0.5, 0.43, −0.5). Both edges of the gap belong to the majority spin. r²SCAN puts the filled 5f levels of protactinium too high and the empty ones too low, so the real gap may be much wider than r²SCAN's. Here k is in the reciprocal axes of the conventional cell.", "Spin–orbit coupling changes the gap by at most a third, and on average narrows the direct gaps by under a third of the least one, so the bands are taken not to be inverted by it.", "A run with spin–orbit coupling can settle in several states, so it was started both afresh and from the saved density of a run without the coupling. The start from the density gives the values with the coupling, since it ended 66 meV per Pa atom below the fresh start, which had no gap, or one under 0.05 eV. These starts can't rule out a still lower state. Each run that read the density was on the DFT code, and its time includes a repeat of the run that saved it."]}, "run_times": {"relaxation_and_ground_state": ["The learned potential PET-MAD, first guess at the structure, which DFT may not use (12 atoms): 8 s on 4 vCPUs (Intel Xeon).", "r²SCAN+rVV10 single point (12 atoms, 30 k-points, spin-polarised): 31 s on 4 vCPUs (Intel Xeon).", "r²SCAN+rVV10 single point, 36 runs: from 10 s (12 atoms, 140 k-points, light settings) to 96 s (24 atoms, 72 k-points, spin-polarised, light settings) on 16 vCPUs (Intel Xeon), summing to 19 min.", "r²SCAN+rVV10 relaxation, 6 runs (spin-polarised): from 36 s (12 atoms, 60 k-points, 9 steps) to 3.5 min (24 atoms, 64 k-points, 4 steps) on 16 vCPUs (Intel Xeon), summing to 8.2 min.", "r²SCAN+rVV10 single point with band energies, 4 runs (12 atoms, spin-polarised): from 30 s (120 k-points, bands at 30 k-points) to 54 s (120 k-points, bands at 229 k-points) on 16 vCPUs (Intel Xeon), summing to 2.7 min.", "r²SCAN+rVV10+SOC single point with band energies (12 atoms, 40 k-points, bands at 22 k-points): 90 s on 16 vCPUs (Intel Xeon).", "r²SCAN+rVV10+SOC single point with band energies, 2 runs (12 atoms, 40 k-points): 10 min (bands at 22 k-points) and 41 min (with a search for the band edges over many further k-points) on 4 vCPUs (Intel Xeon).", "Together these used 12 vCPU-hours."]}}